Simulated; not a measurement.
{"formula": "Zn2SiO4", "space_group": "Pnma", "property": "point defect", "of": {"defect": "Li on Zn's site"}, "method": {"name": "HSE06 supercell at one k-point, with the atoms held where r²SCAN left them after a search in PBEsol, and corrected for its size", "program": "VASP 6.6.1, with our DFT code for the band gap and the permittivities, and pydefect 0.10.1 for the correction", "known_error": "Only two deep acceptors' levels were checked, which were 0.06 and 0.13 eV deeper than measured; it binds localised holes less deeply than our study in r²SCAN, by up to 2 eV in the widest gaps."}, "notes": ["Charges from +1 to −1 were calculated, in a supercell of 112 atoms whose images lie 12.1 Å apart. There, at one mean-value k-point, away from Γ, VASP relaxed nine defect structures with PBEsol, and then, with r²SCAN, the best at each charge that the defect held. A relaxation stops, often at its first step in the second functional, once it is predicted to gain under 4 meV more in the first or 8 meV in the second, and that gain is counted. One that runs out of steps may have up to 50 meV left. The size correction (after Kumagai and Oba) uses a static permittivity of 6.2 to 6.8 by axis.", "Only the nearest neighbours are listed, so longer bonds may be left out.", "The remaining notes are on the crystal's structure and ground state.", "The measured crystal that matches it was made under high pressure, and may be only metastable at normal pressure.", "A real form can lie above another if it is made at high pressure or temperature. DFT can also misrank two forms, as r²SCAN puts rutile above anatase, and hcp Co above bcc.", "The gap in r²SCAN is typically 20 to 30% too narrow, by our tests."], "caution": "Some of these results are doubtful; see the notes after them.", "structure": {"cell": {"a": 10.279, "b": 6.657, "c": 5.064}, "sites": [["Zn", "8d", 0.156, 0.0004, 0.1755], ["Si", "4c", 0.4079, 0.25, 0.1767], ["O", "4c", 0.0606, 0.25, 0.2383], ["O", "4c", 0.3878, 0.25, 0.8567], ["O", "8d", 0.1629, 0.5497, 0.795]], "relaxed_in": "r²SCAN", "starting_structure": "a measured one from the Crystallography Open Database"}, "values": {"host_band_gap_eV": 4.71, "stable_charges": [0, -1], "further_charges_may_be_stable": true, "transition_levels": [{"charges": "0/-1", "above_valence_band_eV": 0.76, "below_conduction_band_eV": 3.95}]}, "ground_state": {"method": "r²SCAN", "program": "our DFT code", "energy_above_hull_meV_per_atom": 14, "magnetic_order": "none"}, "notes_on_the_results": {"notes": ["VASP then ran HSE06 on two of the defect's structures and on the perfect cell, with the atoms held. Those are the states that were stable in r²SCAN or might become so, and the hybrid hasn't tested any other charge. The valence-band top is the perfect cell's highest level, moved by r²SCAN's step from its k-point to the true top, and the gap of 4.7 eV is HSE06's by our DFT code.", "As the Fermi level rises through the gap, the defect's charge goes from 0 to −1. (0/−1) lies 0.76 eV above the valence-band top and 3.95 eV below the conduction-band bottom. No positive state was found to be stable in the gap (but no starting structure put a second hole into the first one's distortion).", "Counting from the valence-band top, the study from r²SCAN's energies, in the same gap, has (0/−1) at 1.49 eV. That study's energy at a charge of 0 isn't plain r²SCAN's, whose self-interaction tends to spread a carrier. The trapped hole's energy is taken from its orbital, as calculated in the same structure without that carrier.", "At a charge of −1, it has 4 O at 1.97 Å, where Zn had 4 O at 1.96 to 1.98 Å. At a charge of 0, with one unpaired electron and 93% of the atoms' spin on two O, it has 4 O at 1.92 to 2.10 Å, where Zn had 4 O at 1.96 to 1.98 Å.", "With self-interaction taken out, the study in r²SCAN traps a hole 1.49 eV from the valence-band top, at a charge of 0. Methods can differ by half an eV or more on such a carrier, even on one structure.", "HSE06 often makes so wide a gap too narrow, by a few tenths of an eV or, in the widest, by over 2 eV, so levels may lie further from one edge or both than is given, and one just inside the true gap may be missed.", "The remaining notes are on the crystal's structure and ground state.", "The crystal lies 14 meV per atom above another structure of this formula, a measured one (COD 9007627) in space group R-3."]}, "run_times": {"this_property": ["Our DFT code, r²SCAN single point (28 atoms, 36 k-points): 15 s on 4 vCPUs (AMD EPYC).", "Our DFT code, HSE06 single point (28 atoms, 18 k-points): 49 s on 16 vCPUs (AMD EPYC).", "Our DFT code, r²SCAN single point with band energies (28 atoms, 64 k-points, bands at 4 k-points): 20 s on 4 vCPUs (AMD EPYC).", "Our DFT code, r²SCAN DFPT Γ-point phonons, permittivity and Born charges with their ground state (28 atoms, 36 k-points, further k-points of its own for the field's response): 82 s on 16 vCPUs (AMD EPYC).", "pydefect, finite-size charge corrections, 16 runs: 2 to 4 s each on 4 vCPUs (AMD EPYC), summing to 44 s.", "Its runs, timed or not, include those on the perfect crystal, and the semilocal search for the defect's structures."]}}